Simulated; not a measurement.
{"formula": "CuMg2(PO4)2", "space_group": "P-1", "property": "phonon spectrum", "method": {"name": "harmonic phonons by finite displacements in r²SCAN", "program": "The DFT code for the forces and phonopy 4.13 for the interpolation, with our own scripts for the force constants and sums", "known_error": "In our tests of r²SCAN on magnetic insulators, mostly with a U, the highest optical frequency at Γ, without any longitudinal shift, was typically 1% from the measured one and at worst 35% (17 crystals), and the entropy, which lacks the spins' part, up to 22% too low (4)."}, "notes": ["The force constants are from frozen waves at 8 distinct wavevectors, on a superlattice that is at least 9 Å across.", "The LO–TO splitting is from Born charges and ε∞ found by perturbation theory with PBEsol+U, on the crystal as relaxed in PBEsol+U, with a U of 7 eV on Cu, so the longitudinal modes and the highest frequency are less sure than the rest.", "The optical frequencies at Γ are without the shift of the longitudinal modes.", "On a superlattice under 10 Å across the displacements may be off by 5% or more, since it has few of the long waves on which they rest.", "The sums over the modes are given whether or not the crystal survives to each temperature, and leave out anharmonicity, thermal expansion and the spins' part.", "An instability between the calculated wavevectors could be missed, as could a weak one to a uniform strain.", "The Debye temperature is that of a Debye spectrum with the same mean frequency, and can lie far from the usual one, which rests on the sound waves.", "The dispersion's lines are in the reciprocal axes of the conventional cell, and run from Γ up to the wave that doubles the primitive cell. A point with * is interpolated, which is least sure for the lowest branches, and can make a real mode imaginary. At ζ = 0 the longitudinal modes have their shift for that direction. On a superlattice under 10 Å across, a low mode with * can be off by half or more, as one was in our test of HfVGe.", "Wavevectors q are in the reciprocal axes of the conventional cell.", "The remaining notes are on the crystal's structure and ground state.", "r²SCAN can choose the wrong magnetic order, or give one to a crystal that really has none."], "caution": "The crystal's structure or ground state is in some doubt; see the notes after the results.", "values": {"has_imaginary_modes": false, "highest_frequency_cm-1": 1200, "optical_frequencies_at_gamma_cm-1": [133, 142, 188, 189, 205, 221, 229, 248, 255, 287, 304, 305, 326, 334, 393, 408, 419, 426, 443, 450, 488, 529, 564, 583, 617, 619, 627, 634, 940, 942, 964, 970, 1007, 1070, 1113, 1116], "highest_longitudinal_frequency_at_gamma_cm-1": 1188, "frequencies_at_zone_boundary_cm-1": {"q = (0, 0, 1/2)": [71, 90, 117, 124, 138, 156, 210, 214, 239, 239, 254, 269, 280, 297, 315, 327, 342, 383, 398, 415, 428, 432, 454, 514, 528, 564, 569, 617, 632, 646, 650, 938, 945, 960, 981, 1066, 1084, 1122, 1128], "q = (1/2, 0, 1/2)": [94, 136, 146, 153, 153, 176, 193, 201, 226, 230, 254, 256, 285, 292, 305, 313, 322, 367, 381, 414, 429, 434, 491, 518, 523, 562, 572, 619, 639, 642, 648, 950, 954, 968, 1018, 1042, 1046, 1136, 1139], "q = (0, 1/2, 0)": [97, 111, 129, 136, 151, 160, 193, 214, 224, 242, 246, 251, 265, 310, 323, 337, 345, 388, 389, 413, 425, 434, 450, 500, 535, 560, 588, 602, 639, 643, 649, 938, 946, 962, 976, 1017, 1058, 1106, 1200], "q = (1/2, 1/2, 1/2)": [97, 129, 152, 153, 176, 186, 189, 203, 209, 239, 246, 248, 256, 278, 299, 335, 360, 365, 408, 411, 420, 430, 451, 519, 536, 559, 588, 604, 619, 647, 658, 948, 949, 990, 1001, 1022, 1080, 1125, 1129], "q = (1/2, 0, 0)": [99, 111, 124, 127, 160, 172, 193, 204, 225, 235, 244, 252, 267, 287, 307, 318, 340, 390, 392, 395, 435, 447, 471, 501, 537, 581, 581, 610, 629, 634, 652, 948, 949, 974, 1011, 1040, 1048, 1137, 1142], "q = (0, 1/2, 1/2)": [100, 122, 135, 144, 173, 190, 209, 226, 236, 238, 246, 251, 271, 289, 306, 341, 352, 374, 393, 407, 412, 439, 441, 509, 525, 573, 577, 614, 626, 648, 652, 941, 946, 965, 967, 1015, 1047, 1136, 1180], "q = (1/2, 1/2, 0)": [107, 113, 123, 146, 177, 180, 188, 191, 209, 219, 238, 245, 267, 268, 324, 325, 347, 393, 407, 408, 414, 430, 464, 520, 528, 568, 583, 613, 624, 649, 650, 944, 945, 990, 1014, 1035, 1059, 1128, 1132]}, "dispersion_cm-1": {"(ζ, 0, 0)": {"ζ = 0": [0, 0, 0, 133, 142, 188, 190, 205, 221, 230, 248, 265, 287, 304, 310, 326, 338, 393, 416, 419, 443, 451, 459, 488, 530, 580, 583, 617, 619, 634, 644, 940, 948, 964, 1004, 1032, 1070, 1113, 1156], "ζ = 1/4*": [64, 74, 118, 136, 154, 176, 182, 209, 216, 231, 248, 259, 274, 284, 310, 325, 344, 391, 405, 414, 439, 445, 462, 492, 535, 577, 584, 618, 623, 635, 647, 945, 948, 969, 1007, 1032, 1064, 1120, 1153], "ζ = 1/2": [99, 111, 124, 127, 160, 172, 193, 204, 225, 235, 244, 252, 267, 287, 307, 318, 340, 390, 392, 395, 435, 447, 471, 501, 537, 581, 581, 610, 629, 634, 652, 948, 949, 974, 1011, 1040, 1048, 1137, 1142]}, "(0, ζ, 0)": {"ζ = 0": [0, 0, 0, 134, 142, 188, 190, 205, 221, 229, 248, 268, 288, 304, 322, 326, 334, 393, 409, 421, 443, 451, 453, 488, 533, 574, 583, 619, 626, 634, 652, 940, 942, 964, 974, 1007, 1070, 1113, 1187], "ζ = 1/4*": [60, 69, 101, 131, 159, 172, 187, 214, 216, 235, 248, 263, 275, 313, 319, 330, 336, 387, 407, 422, 433, 436, 451, 495, 534, 566, 586, 606, 636, 638, 652, 939, 944, 963, 975, 1011, 1066, 1109, 1194], "ζ = 1/2": [97, 111, 129, 136, 151, 160, 193, 214, 224, 242, 246, 251, 265, 310, 323, 337, 345, 388, 389, 413, 425, 434, 450, 500, 535, 560, 588, 602, 639, 643, 649, 938, 946, 962, 976, 1017, 1058, 1106, 1200]}, "(0, 0, ζ)": {"ζ = 0": [0, 0, 0, 136, 142, 188, 191, 205, 221, 229, 248, 260, 287, 304, 305, 326, 386, 393, 411, 425, 430, 443, 451, 488, 537, 567, 583, 619, 626, 634, 646, 940, 942, 964, 973, 1070, 1080, 1113, 1133], "ζ = 1/4*": [43, 56, 90, 135, 141, 167, 196, 214, 228, 240, 250, 263, 281, 298, 311, 324, 373, 396, 399, 418, 421, 445, 451, 501, 535, 563, 578, 617, 629, 640, 648, 939, 944, 961, 978, 1067, 1082, 1117, 1131], "ζ = 1/2": [71, 90, 117, 124, 138, 156, 210, 214, 239, 239, 254, 269, 280, 297, 315, 327, 342, 383, 398, 415, 428, 432, 454, 514, 528, 564, 569, 617, 632, 646, 650, 938, 945, 960, 981, 1066, 1084, 1122, 1128]}}, "density_of_states": {"bin_width_cm-1": 100, "percent_of_modes": [3, 15, 18, 12, 12, 10, 10, 0, 0, 9, 6, 5]}, "mean_frequency_cm-1": 491, "mean_frequency_by_element_cm-1": {"Cu": 209, "Mg": 321, "P": 645, "O": 531}, "debye_temperature_of_the_mean_frequency_K": 943, "widest_gap_cm-1": 272, "branch_groups": [{"branches": 25, "range_cm-1": [0, 540], "kinetic_energy_percent": {"O": 55, "Mg": 23, "Cu": 12, "P": 10}}, {"branches": 2, "range_cm-1": [555, 588], "kinetic_energy_percent": {"O": 75, "P": 21}}, {"branches": 4, "range_cm-1": [602, 666], "kinetic_energy_percent": {"O": 80, "P": 14}}, {"branches": 6, "range_cm-1": [938, 1098], "kinetic_energy_percent": {"O": 72, "P": 27}}, {"branches": 2, "range_cm-1": [1106, 1200], "kinetic_energy_percent": {"O": 58, "P": 42}}], "zero_point_energy_meV_per_atom": 91.4, "vibrational_free_energy_meV_per_atom": {"50 K": 91, "100 K": 90, "200 K": 84, "298 K": 72, "600 K": 3, "1000 K": -140}, "vibrational_entropy_J_per_K_mol_atoms": {"50 K": 0.6, "100 K": 3.1, "200 K": 9.2, "298 K": 14.9, "600 K": 28.3, "1000 K": 39.9}, "isochoric_heat_capacity_J_per_K_mol_atoms": {"50 K": 1.7, "100 K": 5.8, "200 K": 12.2, "298 K": 16.2, "600 K": 21.6, "1000 K": 23.6}, "isochoric_specific_heat_at_298_K_J_per_g_K": 0.698, "mean_on_site_force_constant_N_per_m": {"Cu": 224, "Mg": 169, "P": 1014, "O": 356}, "rms_displacement_along_one_axis_at_298_K_Å": {"Cu": 0.08, "Mg": 0.081, "P": 0.067, "O": 0.085}, "rms_displacement_along_one_axis_at_0_K_Å": {"Cu": 0.041, "Mg": 0.051, "P": 0.039, "O": 0.055}, "rms_displacement_by_axis_at_298_K_Å": {"Cu": {"a": 0.067, "b": 0.077, "c": 0.092}, "Mg": {"a": 0.088, "b": 0.082, "c": 0.076}, "P": {"a": 0.065, "b": 0.068, "c": 0.067}, "O": {"a": 0.085, "b": 0.086, "c": 0.088}}}, "structure": {"cell": {"a": 4.836, "b": 5.248, "c": 6.42, "alpha": 71.35, "beta": 86.95, "gamma": 68.59}, "sites": [["Cu", "1a", 0, 0, 0], ["Mg", "2i", 0.2849, 0.2459, 0.3082], ["P", "2i", 0.3604, 0.3538, 0.7745], ["O", "2i", 0.1491, 0.6606, 0.6621], ["O", "2i", 0.2377, 0.2232, -0.0041], ["O", "2i", 0.3312, 0.6402, 0.1724], ["O", "2i", 0.399, 0.1586, 0.6316]], "relaxed_in": "r²SCAN", "starting_structure": "a calculated one from the Open Quantum Materials Database"}, "ground_state": {"method": "r²SCAN", "program": "dft", "energy_above_hull_meV_per_atom": 0, "magnetic_order": "ferromagnetic", "kind_of_order_is_decided_in_this_method": false}, "notes_on_the_results": {"notes": ["The zone's boundary is listed only where a wave doubles the cell. The softest mode there has 37% of its kinetic energy on O, 29% on Cu, 19% on P and 16% on Mg.", "The forces are those of its calculated ferromagnetic order at 0 K.", "The remaining notes are on the crystal's structure and ground state.", "The magnetic order is undecided, since the lowest states are too close to rank with confidence.", "The gap depends on the order: in r²SCAN and on the same k-points, another state, with opposed spins and no net moment, has a gap that is 0.07 eV wider.", "Without a U, the gap in r²SCAN of a compound with moments on an open d shell can be several times too narrow."]}, "run_times": {"this_property": ["r²SCAN single point, 190 runs (spin-polarised): from 14 s (13 atoms, 192 k-points) to 62 s (26 atoms, 96 k-points) on 16 vCPUs (AMD EPYC), summing to 94 min.", "PBEsol+U single point, 4 runs (13 atoms, spin-polarised): from 9 s (48 k-points, light settings) to 14 s (75 k-points) on 4 vCPUs (AMD EPYC), summing to 45 s.", "PBEsol+U single point (13 atoms, 280 k-points, spin-polarised): 15 s on 16 vCPUs (AMD EPYC).", "PBEsol+U search for the lowest filling of the orbitals, 2 runs (13 atoms, 18 k-points, spin-polarised, light settings): 6 to 8 s each on 4 vCPUs (AMD EPYC).", "PBEsol+U relaxation (13 atoms, 75 k-points, spin-polarised, 6 steps): 13 s on 16 vCPUs (AMD EPYC).", "PBEsol+U single point with band energies, 3 runs (13 atoms, 280 k-points, spin-polarised): from 11 s (bands at 15 k-points) to 23 s (bands at 227 k-points) on 16 vCPUs (AMD EPYC), summing to 54 s.", "PBEsol+U DFPT permittivity and Born charges with their ground state (13 atoms, 120 k-points, further k-points of its own for the field's response, spin-polarised): 34 s on 16 vCPUs (AMD EPYC).", "phonopy, phonon spectrum and thermal properties from given force constants (13 atoms): 7 s on 4 vCPUs (AMD EPYC).", "phonopy, phonon density of states from given force constants (13 atoms): 4 s on 4 vCPUs (AMD EPYC).", "phonopy, phonon dispersion from given force constants (13 atoms): 2 s on 4 vCPUs (AMD EPYC).", "Together these used 26 vCPU-hours."]}}